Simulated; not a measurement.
{"material": "amorphous Ti₀.₆Hf₀.₄O₂ on 4H-SiC", "family": "amorphous insulators on GaN and silicon carbide", "design": {"channel": "4H-SiC", "host": "Ti", "guest": "Hf", "share": 0.4, "nitrogen": 0}, "what": "band alignment of amorphous Ti₀.₆Hf₀.₄O₂ on 4H-SiC(0001)", "method": "The line-up is the mean of 10 stacks in r²SCAN, and the insulator's edges are the median of 6 vibrating cells in dielectric-dependent PBE0. All were quenched with the learned potential PET-MAD. The channel's edges are HSE06's, with spin–orbit coupling. The code is our DFT code, but for the channel's lattice and spin–orbit shift and the permittivity, which are VASP's. The interfaces are abrupt, with no interlayer. A stack has a gap if r²SCAN gives it over 0.3 eV at its one k-point. The others are averaged in, and the barriers are unsound if they are the majority. The optical permittivity is from r²SCAN in VASP.", "check_against_measurements": {"summary": "Barriers for holes were compared with 18 photoemission values from three groups, mostly of simple oxides on GaN. A change of insulator within one group's values was 0.63 eV off, against 1.03 eV for predicting no change, but among the metal oxides alone it was hardly better than predicting no change. Barriers for electrons failed the same check (1.6 eV off, no better than no change), and oxynitrides, the interface's own dipole and the other properties are unchecked.", "properties": {"barrier for holes": {"bar": "missed, with an error in a change of 0.63 eV, where 0.5 was allowed and predicting no change gives 1.03", "least_change_taken_as_resolved": "0.65 eV"}}, "failed": {"barrier for electrons": "an error in a change of 1.63 eV, against a bar of 0.50 and 1.60 for predicting no change"}}, "known_limit": "Against 12 measured cases on GaN and SiC, ten of this method's conduction edges were within about 0.8 eV, as often high as low. MgO's was about 3 eV too low, and that of an oxide of Al and Ti 1.5 eV too high. So a change in the barrier for electrons between insulators was no better than predicting none.", "caveats": ["By our own rule, a cell is partly crystallised if its cations' strongest Bragg peak is over half a perfect crystal's. Glassy ones have 0.15 to 0.4 of it, and some lie between.", "The hybrid's gaps of these glasses can miss those of real films by about 2 eV either way. Silica's is 9.9 eV against a measured 8.9 (Afanas'ev and Stesmans, 2000), and MgO's barriers on GaN are 2.3 eV for holes and 0.1 for electrons, against a measured 1.2 and 2.8 (Supardan and colleagues, 2019)."], "percent_of_stacks_with_a_gap": 100.0, "channel_gap_ev": 3.137, "values": {"electron_barrier_ev": -0.076, "hole_barrier_ev": 1.853, "insulator_gap_ev": 4.914, "density_g_cm3": 5.607, "optical_permittivity": 4.509}, "standard_errors_of_sampling": {"electron_barrier_ev": 0.111, "hole_barrier_ev": 0.092, "insulator_gap_ev": 0.087, "density_g_cm3": 0.078, "optical_permittivity": 0.066}, "partly_crystallised_but_counted_with_the_rest": {"stacks": "0 of 10", "cells_of_the_glass": "0 of 6"}, "definitions": "The barrier for holes is the channel's valence edge less the insulator's, and that for electrons is the insulator's conduction edge less the channel's. By our own rule, the glass's valence edge passes over one filled level for every 20 anions, which in oxides usually puts it 0.2 to 0.7 eV under the highest, and with nitrogen can put it further. Its conduction edge passes over up to as many empty levels that are spread over fewer than ten atoms.", "run_times": ["r²SCAN and HSE06 on the channel's crystal in our DFT code (8 atoms): 8 s on 16 vCPUs (Intel Xeon).", "melt, quench and vibrations of the glass with PET-MAD, 6 runs (105 atoms): 894 to 1,101 s each on 4 vCPUs (Intel Xeon).", "r²SCAN relaxation of the glass in our DFT code, 6 runs (105 atoms): 194 to 494 s each on 16 vCPUs (AMD EPYC).", "levels of the glass in our DFT code, once with HSE06 and twice with dielectric-dependent PBE0, 6 runs (105 atoms): 345 to 821 s each on 16 vCPUs (AMD EPYC, Intel Xeon).", "melt and quench of the insulator on the channel with PET-MAD, 10 runs (276 atoms): 770 to 1,872 s each on 16 vCPUs (AMD EPYC, Intel Xeon).", "r²SCAN relaxation of the stack in our DFT code, 10 runs (372 atoms): 232 to 627 s each on 16 vCPUs (AMD EPYC, Intel Xeon)."]}